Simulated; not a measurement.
{"formula": "Ca2VO4Cl", "space_group": "Pbcm", "property": "point defect", "of": {"defect": "Ca on V's site"}, "method": {"name": "HSE06 supercell at one k-point, with the atoms held where r²SCAN left them after a search in PBEsol, and corrected for its size", "program": "VASP 6.6.1, with our DFT code for the band gap and the permittivities, and pydefect 0.10.1 for the correction"}, "notes": ["Charges from +3 to −3 were calculated, in a supercell of 64 atoms whose images lie 9.5 Å apart. There, at one mean-value k-point, away from Γ, VASP relaxed 24 defect structures with PBEsol, and then, with r²SCAN, the best at each charge that the defect held. A relaxation stops, often at its first step in the second functional, once it is predicted to gain under 4 meV more in the first or 8 meV in the second, and that gain is counted. One that runs out of steps may have up to 50 meV left. The size correction (after Kumagai and Oba) uses a static permittivity of 8.7 to 11.1 by axis.", "This Ca has no valence electron left to give once the defect's charge is −3, so at +1 the further holes are on the host's atoms. Only the nearest neighbours are listed, so longer bonds may be left out.", "The remaining notes are on the crystal's structure and ground state.", "In our tests on thirteen oxides of pentavalent V, the gap in r²SCAN was from 13% narrower than the measured one to 30% wider, and more often wider."], "caution": "Some of these results are doubtful; see the notes after them.", "values": {"host_band_gap_eV": 4.93, "stable_charges": [3, 2, 1, 0, -2, -3], "transition_levels": [{"charges": "+3/+2", "above_valence_band_eV": 1.16, "below_conduction_band_eV": 3.77}, {"charges": "+2/+1", "above_valence_band_eV": 1.45, "below_conduction_band_eV": 3.48}, {"charges": "+1/0", "above_valence_band_eV": 1.87, "below_conduction_band_eV": 3.06}, {"charges": "0/-2", "above_valence_band_eV": 2.57, "below_conduction_band_eV": 2.36}, {"charges": "-2/-3", "above_valence_band_eV": 2.84, "below_conduction_band_eV": 2.09}]}, "structure": {"cell": {"a": 6.291, "b": 7.13, "c": 11.036}, "sites": [["Ca", "4c", 0.1207, 0.25, 0], ["Ca", "4d", 0.3603, 0.528, 0.25], ["V", "4c", 0.6258, 0.25, 0], ["O", "8e", 0.2107, 0.5651, 0.0286], ["O", "8e", 0.464, 0.231, 0.624], ["Cl", "4d", 0.0146, 0.808, 0.25]], "relaxed_in": "r²SCAN", "starting_structure": "a measured one from the Crystallography Open Database"}, "ground_state": {"method": "r²SCAN", "program": "our DFT code", "energy_above_hull_meV_per_atom": 0, "magnetic_order": "none"}, "notes_on_the_results": {"notes": ["VASP then ran HSE06 on seven of the defect's structures and on the perfect cell, with the atoms held. Those are the states that were stable in r²SCAN or might become so, and the hybrid hasn't tested any other charge. The valence-band top is the perfect cell's highest level, moved by r²SCAN's step from its k-point to the true top, and the gap of 4.9 eV is HSE06's by our DFT code.", "As the Fermi level rises through the gap, the defect's charge goes from +3 to +2, then +1, then 0, then −2, then −3. (+3/+2) lies 1.16 eV above the valence-band top and 3.77 eV below the conduction-band bottom. (+2/+1) lies 1.45 eV above the valence-band top and 3.48 eV below the conduction-band bottom. (+1/0) lies 1.87 eV above the valence-band top and 3.06 eV below the conduction-band bottom. (0/−2) lies 2.57 eV above the valence-band top and 2.36 eV below the conduction-band bottom. It takes more than one electron at once (negative U), and there the charge −1 lies 0.55 eV higher. (−2/−3) lies 2.84 eV above the valence-band top and 2.09 eV below the conduction-band bottom.", "Counting from the valence-band top, the study from r²SCAN's energies, in the same gap, has (+3/+2) at 0.95 eV; (+2/+1) at 1.40 eV; (+1/0) at 1.66 eV; (0/−2) at 2.32 eV; (−2/−3) at 3.05 eV.", "At a charge of −3, it has 4 O at 2.14 Å, where V had 4 O at 1.71 Å, and lies 0.3 Å off the site. At a charge of −2, with one unpaired electron and 89% of the atoms' spin on two O, it has 4 O at 2.08 to 2.16 Å, where V had 4 O at 1.71 Å, and lies 0.5 Å off the site. At a charge of 0, with one unpaired electron and 77% of the atoms' spin on one O, it has 4 O at 2.10 to 2.34 Å, where V had 4 O at 1.71 Å, and lies 1.3 Å off the site, and one O atom has moved 1.5 Å off its site, and two O have formed a bond of 1.47 Å. At a charge of +1, it has 6 O at 2.17 to 2.58 Å, where V had 4 O at 1.71 Å, and lies 1.0 Å off the site, and one O atom has moved 1.2 Å away from the defect's site, and two O have formed a bond of 1.46 Å. At a charge of +2, with one unpaired electron and 94% of the atoms' spin on two O, it has 6 O at 2.17 to 2.50 Å, where V had 4 O at 1.71 Å, and lies 1.2 Å off the site, and one O atom has moved 1.3 Å away from the defect's site, and two O have formed a bond of 1.38 Å.", "At a charge of +2, HSE06 leaves a force of 1.7 eV/Å, net of any in the perfect cell, on an atom, so that state might gain up to some tenths of an eV by relaxing.", "In the study in r²SCAN, the last hole at a charge of +3 is bound hardly more deeply, if at all, than one that traps itself in the perfect crystal, which gains 0.81 eV with its self-interaction avoided. So it may belong or pass to the host, and that charge may not be stable. In such a compound of V, HSE06's gap may be too wide as well as too narrow, and the levels' depths err with it."], "on_the_method": {"known_error": "This sort of defect wasn't checked systematically, but donors' levels deeper than 0.1 eV were 0.3 eV from measured ones on average, and anion vacancies' 0.5 eV."}}, "run_times": {"this_property": ["Our DFT code, r²SCAN single point (32 atoms, 24 k-points): 44 s on 4 vCPUs (Intel Xeon).", "Our DFT code, HSE06 single point with band energies (32 atoms, 12 k-points, bands at 1 k-point): 3.4 min on 16 vCPUs (Intel Xeon).", "Our DFT code, r²SCAN single point with band energies (32 atoms, 54 k-points, bands at 4 k-points): 11 s on 16 vCPUs (Intel Xeon).", "Our DFT code, r²SCAN DFPT Γ-point phonons, permittivity and Born charges with their ground state (32 atoms, 24 k-points, further k-points of its own for the field's response): 2.1 min on 16 vCPUs (Intel Xeon).", "pydefect, finite-size charge corrections, 34 runs: 1 to 3 s each on 4 vCPUs, summing to 75 s.", "Its runs, timed or not, include those on the perfect crystal, and the semilocal search for the defect's structures."]}}